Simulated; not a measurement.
{"formula": "TiCuSn", "space_group": "P6_3mc", "property": "Mössbauer parameters", "of": {"nucleus": "119Sn"}, "method": {"name": "r²SCAN", "program": "dft", "known_error": "In our tests its isomer shifts missed 27 measured ones by 0.12 mm/s on average, and its splittings were typically a quarter off, and too large for tin(II)."}, "notes": ["The parameters are for atoms at rest. The splitting has the sign of eQVzz, for the excited nucleus's tabulated quadrupole moment Q of −132 mb (Stone, IAEA, INDC(NDS)-0833, 2021).", "The hyperfine field rests on the calculated magnetic order, leaves out its orbital and dipolar parts, and isn't given as a value. At Sb in Pd₂MnSb it was 15% too large (Phys. Rev. C 13, OSTI 7362589).", "The isomer shift is against CaSnO₃ or SnO₂, from the density at the nucleus by a straight line that is fitted to measured shifts. How well it ranks similar crystals hasn't been tested.", "Spin–orbit coupling is left out, which can move the gradients at and beside Sn. In our tests it moved some heavy elements' by next to nothing, and Bi's in Bi₂Se₃ by over half.", "The gradients are those of the magnetic state, whose order, uneven filling of the orbitals or slight distortion can give a site a gradient or an asymmetry that the structure's symmetry forbids."], "caution": "The crystal's structure or ground state is in some doubt; see the notes after the results.", "values": {"sites": {"Sn": {"isomer_shift_mm_per_s": 1.53, "quadrupole_splitting_mm_per_s": -0.71, "Vzz_1e21_V_per_m2": 8.51, "asymmetry": 0.02, "Vzz_axis": "along c (towards a neighbouring Cu)", "contact_hyperfine_field_T": null}}}, "structure": {"cell": {"a": 4.367, "c": 6.1}, "sites": [["Ti", "2a", 0, 0, 0], ["Cu", "2b", "1/3", "2/3", 0.2004], ["Sn", "2b", "1/3", "2/3", 0.7567]], "relaxed_in": "r²SCAN", "starting_structure": "a calculated one from the Materials Project"}, "ground_state": {"method": "r²SCAN", "program": "dft", "energy_above_hull_meV_per_atom": 8, "magnetic_order": "antiferromagnetic", "kind_of_order_is_decided_in_this_method": false}, "notes_on_the_results": {"notes": ["At Sn the calculation gives a contact hyperfine field of size 0.8 T.", "By Löwdin's projections, Sn's valence shell holds 1.42 s and 3.44 p electrons, of which the p orbital along the axis of Vzz holds 1.10 electrons, and the two across it 1.17 each on average. These counts move charge from anions to cations, so they compare only between sites with like neighbours, and to about 0.03 electron. So small an imbalance says little about the gradient. In a few test crystals an s electron was worth about +3.6 mm/s of shift, and a p electron −0.4.", "The remaining notes are on the crystal's structure and ground state.", "The magnetic order is undecided, since the lowest states are too close to rank with confidence. Only some starts reach its moments, and DFT often gives such a metal moments that the real one lacks, so this one's may not be real."]}, "run_times": {"this_property": ["r²SCAN single point with electric field gradients, 2 runs (12 atoms, spin-polarised): 61 s (450 k-points) and 1.9 min (924 k-points) on 16 vCPUs (AMD EPYC).", "r²SCAN single point (12 atoms, 576 k-points, spin-polarised): 2.8 min on 16 vCPUs (AMD EPYC).", "Together these used 91 vCPU-minutes."]}}